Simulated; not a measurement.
{"formula": "Dy(IO3)3", "space_group": "P2_1/c", "property": "point defect", "of": {"defect": "interstitial Li"}, "method": {"name": "r²SCAN supercell at one k-point, searched from several starting structures in PBEsol, corrected for its size, and set against HSE06's band edges", "program": "VASP 6.6.1, with our DFT code for the band edges and the permittivity, and pydefect 0.10.1 for the correction"}, "notes": ["Charges from +1 to −3 were calculated, in a supercell of 104 atoms whose images lie 11.1 Å apart. There, at one mean-value k-point, away from Γ, VASP relaxed ten defect structures with PBEsol, and then, with r²SCAN, the best at each charge that the defect held. A relaxation stops, often at its first step in the second functional, once it is predicted to gain under 4 meV more in the first or 8 meV in the second, and that gain is counted. One that runs out of steps may have up to 50 meV left. The size correction (after Kumagai and Oba) uses a static permittivity of 8.3 to 9.8 by axis.", "Only its likeliest places were calculated, so a lower one may have been missed. Only the nearest neighbours are listed, so longer bonds may be left out.", "The remaining notes are on the crystal's structure and ground state.", "Dy is calculated as trivalent, with its 4f electrons held in the core, so their moment and levels are left out. Its PAW file is pslibrary's, regenerated with an added f projector that was set by agreement with VASP.", "The gap in r²SCAN is usually too narrow, but the 4f levels that are left out, above all Pr's and Tb's, can really lie inside a wide gap, and make the real one narrower still.", "The ground state's values with spin–orbit coupling are our DFT code's without it, plus the changes that VASP finds in r²SCAN, since our DFT code can't add it with our PAW files that hold 4f electrons in the core."], "caution": "Some of these results are doubtful; see the notes after them.", "values": {"stable_charges": null, "transition_levels": null, "formation_energy_with_fermi_level_at_valence_band_top_eV": null, "formation_energy_with_fermi_level_in_mid_gap_eV": null}, "structure": {"cell": {"a": 7.072, "b": 8.544, "c": 13.354, "beta": 99.3}, "sites": [["Dy", "4e", 0.17, 0.2426, 0.1452], ["I", "4e", 0.1641, 0.704, 0.1107], ["I", "4e", 0.2683, 0.025, 0.8894], ["I", "4e", 0.3298, 0.5448, 0.8558], ["O", "4e", 0.0206, 0.5268, 0.3893], ["O", "4e", 0.0313, 0.167, 0.4915], ["O", "4e", 0.1503, 0.6971, 0.8233], ["O", "4e", 0.1489, 0.5236, 0.1807], ["O", "4e", 0.2217, 0.2119, 0.8234], ["O", "4e", 0.3221, 0.0847, 0.0201], ["O", "4e", 0.3369, 0.0307, 0.2296], ["O", "4e", 0.3664, 0.6633, 0.0474], ["O", "4e", 0.4675, 0.1716, 0.6399]], "relaxed_in": "r²SCAN", "starting_structure": "a calculated one from the Materials Project"}, "ground_state": {"method": "r²SCAN", "program": "our DFT code", "energy_above_hull_meV_per_atom": 0, "magnetic_order_without_4f_moments": "none"}, "notes_on_the_results": {"notes": ["The band edges are HSE06's, by our DFT code, 4.9 eV apart. Aligned by the mean electrostatic potential, HSE06's valence-band top lies 0.59 eV below r²SCAN's, and its conduction-band bottom 0.37 eV above r²SCAN's, whose gap is 3.94 eV with the supercell's settings. These values leave out spin–orbit coupling, which narrows the ground state's gap by 0.05 eV. The 4f electrons of Dy are held in the core, so any band edge, level or trapping that they would bring is left out. Unless it is said below, a deep level stays put while those edges move, so its depth changes by that edge's shift.", "The defect's levels aren't settled, since at a charge of −3 the whole cell rearranged. Started from the same rearrangement, the perfect supercell gains nothing that matters in PBEsol, so the rearrangement is the defect's own, and reaches too far for this cell.", "The study goes on without counting those runs of the defect, so none of the numbers below is settled. That leaves no calculated state at a charge of −3, though one there may be stable. It may lie far lower, so any formation energy below may be far too high, and any charge beyond those that were calculated is a guess. As the Fermi level rises through the gap, the defect's charge goes from +1 to −1, then −2. (+1/−1) lies 3.53 eV above the valence-band top and 1.37 eV below the conduction-band bottom. It takes more than one electron at once, but there the charge 0 lies 0.05 eV higher, so near that a negative U isn't shown. (−1/−2) lies 4.11 eV above the valence-band top and 0.79 eV below the conduction-band bottom. A missing state could only deepen the donor level.", "At a charge of +1, it has 5 O at 1.89 to 2.12 Å. At a charge of −1, it has 4 O at 1.86 to 2.01 Å, and 3 O atoms have moved 0.8 to 1.0 Å off their sites. At a charge of −2, with one unpaired electron and 83% of the atoms' spin on one I and two O, it has 4 O at 1.89 to 2.04 Å, and 3 O atoms have moved 0.8 to 1.0 Å off their sites.", "Formation energy, not settled: 1.45 eV with the Fermi level in mid-gap (−1.00 eV at the valence-band top and 0.37 eV at the conduction-band bottom), with a chemical potential, counted from the element at 0 K, of −3.84 eV for Li, in equilibrium with I₂ gas at 1000 K and 1 bar, solid DyO(IO₃) (structure by analogy) and solid Li₂DyIO₆ from Alexandria. By these energies the crystal can't form from I₂ and O₂ at 1000 K and 1 bar (−1.06 eV for I and −1.10 eV for O), so the growth that needs the least of those gases is taken, whether or not it is the best. Where the energy is below zero, the defect would form until it had moved the Fermi level. The competing phases have Dy only as trivalent, so a real phase with another valence could raise the defect's least cost.", "At a charge of −1 the defect can capture a hole from the valence-band top, which frees 3.49 eV. Its luminescence isn't settled, since its levels aren't, so these numbers are only for information. The atoms then rearrange, by 25.0 amu^½ Å in mass-weighted distance, and give 1.78 eV to phonons, so the emission peaks at 1.71 eV. Of that relaxation, 0.24 eV is the correction for the cell's size, mostly for the ions' polarisation beyond it. The motion and its forces are only those within the cell. An atom moves by 1.5 Å or more, so that distance is too long if a like site lies nearer. By the forces that set off that motion, the phonons' mean energy is 31 meV, and so the Huang–Rhys factor is 58. That makes the band 0.55 eV wide at half its height in the cold, and 0.75 eV at 300 K. The two states' parabolas cross 0.41 eV up, which is the classical barrier to capture without light. Any error in HSE06's gap passes into these energies. This capture is at the level (0/−1), 3.49 eV above the valence-band top and 1.42 eV below the conduction-band bottom. That isn't among the levels above, since the state at a charge of 0 misses being stable by 0.05 eV where it comes nearest. In that state, with one unpaired electron and 82% of the atoms' spin on one I and two O, it has 5 O at 1.84 to 2.07 Å, and one O atom has moved 0.8 Å towards it.", "At a charge of −3 at least one starting structure didn't settle, or rearranged the whole cell, and is left out. At a charge of −1 or −2 the defect has more electrons than its kind usually holds. The extra electrons may be trapped on the host's atoms beside it, and no run shows whether they would be lower if trapped far away.", "These further numbers aren't settled. A state at a charge of −3 isn't counted, since the whole cell rearranged. If it is counted, then by r²SCAN's own states, at +1, 0, −1, −2 and −3, (+1/−3) lies 1.52 eV below the conduction-band bottom.", "Another form of this crystal is 5 meV per atom lower, so this one may be unstable to a distortion that this supercell can't hold."], "on_the_method": {"known_error": "This sort of defect wasn't checked systematically, but donors' levels deeper than 0.1 eV were 0.4 eV from measured ones on average, and anion vacancies' 0.6 eV; formation energies were 0.5 eV off for Schottky and Frenkel pairs, nearly all in halides, and a like calculation of neutral oxygen vacancies was 0.8 eV off."}}, "run_times": {"this_property": ["Our DFT code, r²SCAN single point (52 atoms, 18 k-points): 11 s on 16 vCPUs (AMD EPYC).", "Our DFT code, HSE06 single point with band energies (52 atoms, 12 k-points, bands at 3 k-points): 6.0 min on 32 vCPUs (AMD EPYC).", "Our DFT code, r²SCAN single point with band energies (52 atoms, 24 k-points, bands at 4 k-points): 29 s on 16 vCPUs (AMD EPYC).", "Our DFT code, r²SCAN DFPT Γ-point phonons, permittivity and Born charges with their ground state (52 atoms, 18 k-points, 32-point k-mesh for the field's response in a reduced basis): 1.8 h on 16 vCPUs (AMD EPYC).", "pydefect, finite-size charge corrections, 12 runs: 2 to 4 s each on 4 vCPUs, summing to 33 s.", "Its runs, timed or not, include those on the perfect crystal, and any on an element, but not those behind its hull of competing phases."]}}